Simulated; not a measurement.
{"subject": "Diffusion of one Co adatom on Rh(111) under 3% of biaxial compression", "series": ["Adatoms on Rh(111) under 3% of biaxial compression, in which the adatom changes", "Co adatoms on Rh(111), under strain, in which the biaxial strain changes"], "substrate": "The cell has Rh₆₄ and one adatom, in 10.37 × 10.37 Å at 60°, and is 22.1 Å high. It was cut from the fcc crystal (a = 3.780 Å in PBEsol), with close-packed rows along x, and its lowest 32 atoms are held. The clean slab was relaxed in each semilocal method, also from one random shake, which found nothing lower by over 0.02 eV. No other reconstruction was tried, whatever the real face does.", "method": {"PBEsol": "Plane-wave PAW in the DFT code, with a cutoff of 420 eV (the middle of a smooth one), 3 × 3 k-points centred on Γ, Gaussian smearing of 0.15 eV extrapolated to zero, and a dipole correction. Spin is collinear, with a free moment. Each site and saddle is converged to 0.03 eV/Å on DFT's own forces, and each saddle's DFT curvature along its path is negative or nearly zero, unless a doubt says otherwise. Forces had an SCF tolerance of 1e-6 eV an atom, which is looser than the default. Each energy had the default, and the program's search for lower electronic states. In a magnetic slab that search keeps the order of the slab's moments.", "r²SCAN+rVV10": "Converged in the same way at its own lattice constant (+0.2%), with a cutoff of 510 eV. Its points began at PBEsol's, and it had no search of its own for other sites or paths.", "RPBE": "Converged in the same way at its own lattice constant (+1.9%), with a cutoff of 420 eV. Its points began at PBEsol's, and it had no search of its own for other sites or paths.", "search": "The learned potential PET-OMat-S v1.0.0, corrected to this case's 10 PBEsol points, proposed the structures. From 6 unlike places it found 2 sites and traced 1 path between sites, and 4 exchanges with one surface atom, of which DFT followed the lowest if it came within about 0.6 eV of the hops. Every energy here is DFT's, but which sites a saddle joins, and the stability of each point in other directions, rest on that corrected potential. An exchange that DFT didn't follow can still end far below the adatom's lowest site.", "left_out": "The energies have no zero-point or thermal part, and no spin–orbit coupling. The cell is neutral, and the surface has no defects but those named."}, "known_errors": ["No measurement on a strained, capped, alloyed or partly covered metal was compared. Against 87 measured barriers on flat faces, mostly of metals, r²SCAN+rVV10's median error is 26% (0.08 eV), more often too high than too low, which misses our mark of 20%. Between cases that share an adatom or a substrate and differ by over 0.1 eV, it has the right order in 169 of 186 pairs, with a mean error of 47% of the mean difference. The measurements have errors too, and those of different laboratories sometimes differ severalfold. On the 67 that all three have, the median errors are 25% in r²SCAN+rVV10, 26% in PBEsol and 19% in RPBE.", "Against 26 measured adsorption energies of metal atoms, nearly all on metals, r²SCAN+rVV10's median error is 26% (0.53 eV; always guessing the measured median gives 15%), and it binds too strongly in 21. That misses our mark of 10%.", "A harder search from other starts, begun on another potential, was made for 24 random cases of this sort. It changed none of 31 barriers by over 0.03 eV, and 2 more had a value in only one of the searches. Rearranged structures are only met by chance, and it met one over 0.1 eV below the usual search's lowest in 1 of those cases. In one its lowest site was 1.6 eV (20%) higher.", "In 15 random cases on flat metals, two more layers with a finer k-mesh and more vacuum changed barriers by a mean of 0.01 eV (2% of their mean size) and at most 0.03 eV, and adsorption energies by a mean of 0.04 eV (1% or less of their mean size) and at most 0.14 eV. In 1 case the larger cell gave no barrier. In one more the two cells' lowest sites were unlike structures, 2.8 eV apart.", "In 11 random cases on flat metals, a wider cell changed barriers by a mean of 0.01 eV (3% of their mean size) and at most 0.07 eV, and adsorption energies by a mean of 0.04 eV (1% of their mean size) and at most 0.11 eV. In one more the two cells' lowest sites were unlike structures, 1.1 eV apart."], "meanings": "An adsorption energy is from the clean slab and the free atom, and is negative where the atom binds. A barrier for hopping is the highest saddle on the lowest route that was found from the adatom's lowest site to a copy of it, less that site's energy. A structure counts as rearranged, and not as a site, if an atom of the slab has left its place, or if the adatom lies over 2 Å below where it would touch the slab from above (by covalent radii).", "doubts": ["Some of these results are doubtful; see the notes after them."], "energies_eV": {"barrier for hopping, in the easiest direction": {"PBEsol": 0.14, "r²SCAN+rVV10": 0.114, "RPBE": 0.127}, "adsorption energy": {"PBEsol": -4.245, "r²SCAN+rVV10": -3.762, "RPBE": -3.112}}, "agreement_between_methods": ["The barrier for hopping spans 0.026 eV among these 3 methods, or 20% of their mean size.", "The adsorption energy spans 1.133 eV among these 3 methods, or 31% of their mean size.", "They agree on the sign of each energy that more than one of them gives."], "rates_per_second": {"about": "At 25, 100, 250 and 400 °C, for crossing one copy of that saddle from the site that its barrier counts from, by transition-state theory with no tunnelling or recrossing. Every method takes PBEsol's prefactors, which treat the adatom alone, on a held slab, as a quantum harmonic oscillator. The prefactors haven't been checked against measurements, and an error of 0.1 eV in a barrier changes a rate 49-fold at 25 °C and 5.6-fold at 400 °C.", "hopping, in the easiest direction": {"prefactor": "2.6e12, 2.6e12, 2.6e12, 2.6e12 (from vibrations of 3.3, 3.3 and 7.0 THz at the site, and 4.2 and 7.2 THz across the saddle)", "note": "The barrier is under 3 kT from 250 °C in r²SCAN+rVV10 and RPBE, and from 400 °C in PBEsol. The motion is then no longer by separate hops, and the rate is only a scale.", "PBEsol": "1.1e10, 3.4e10, 1.2e11, 2.3e11", "r²SCAN+rVV10": "3.1e10, 7.5e10, 2.1e11, 3.7e11", "RPBE": "1.9e10, 5.0e10, 1.6e11, 2.9e11", "fastest_over_slowest": "2.8, 2.2, 1.8, 1.6"}}, "routes_in_PBEsol": {"barrier for hopping, in the easiest direction": "Routes of this height span the whole plane. On the corrected potential one of them has 2 moves, of 1.5 and 1.5 Å, and advances by (-1.3, -2.2) Å."}, "sites_and_saddles_in_PBEsol": {"lowest site": {"place": "an hcp hollow (above an atom of the second layer)", "nearest_neighbours_A": "3 Rh at 2.34", "height_over_the_clean_slab's_outermost_atom_A": 1.8, "most_displaced_atom_of_the_slab": "Rh, by 0.07 Å", "adatom's_Bader_charge_e": 0.34, "adatom's_Hirshfeld_moment_muB": 2.12, "cell's_moment_muB": 2.87, "change_in_the_work_function_eV": -0.58, "atoms_around_the_adatom_A": "Co 0.00 0.00 0.00; Rh 0.00 -1.55 -1.76; Rh 1.34 0.77 -1.76; Rh -1.34 0.77 -1.76; Rh 0.00 3.00 -1.79; Rh 2.60 -1.50 -1.79; Rh -2.60 -1.50 -1.79; Rh 0.00 0.00 -3.99"}, "saddle of the hop": {"energy_over_the_lowest_site_eV": 0.14, "place": "a bridge", "nearest_neighbours_A": "2 Rh at 2.28", "height_over_the_clean_slab's_outermost_atom_A": 1.84, "most_displaced_atom_of_the_slab": "Rh, by 0.08 Å", "adatom's_Bader_charge_e": 0.33, "adatom's_Hirshfeld_moment_muB": 2.11, "cell's_moment_muB": 2.51, "change_in_the_work_function_eV": -0.61, "adatom's_rough_share_of_the_motion_along_the_path": 0.98, "atoms_around_the_adatom_A": "Co 0.00 0.00 0.00; Rh 0.67 -1.18 -1.83; Rh -0.69 1.18 -1.83; Rh -1.93 -1.11 -1.76; Rh 1.93 1.11 -1.76; Rh 3.25 -1.13 -1.83; Rh 0.65 3.38 -1.83; Rh -0.65 -3.38 -1.83; Rh -3.26 1.13 -1.83; Rh 0.65 0.38 -4.03"}, "other site 1": {"energy_over_the_lowest_site_eV": 0.008, "place": "an fcc hollow (above no atom of the second layer)", "nearest_neighbours_A": "3 Rh at 2.35", "height_over_the_clean_slab's_outermost_atom_A": 1.84, "most_displaced_atom_of_the_slab": "Rh, by 0.07 Å", "adatom's_Bader_charge_e": 0.33, "adatom's_Hirshfeld_moment_muB": 2.07, "cell's_moment_muB": 2.68, "change_in_the_work_function_eV": -0.6, "atoms_around_the_adatom_A": "Co 0.00 0.00 0.00; Rh 0.00 1.53 -1.78; Rh 1.33 -0.77 -1.78; Rh -1.33 -0.77 -1.78; Rh 2.60 1.50 -1.83; Rh -2.60 1.50 -1.83; Rh 0.00 -3.00 -1.83"}}, "clean_surface": {"work_function_eV": {"PBEsol": 5.37, "r²SCAN+rVV10": 5.32, "RPBE": 5.04}, "top_layer's_d_band_centre_from_the_Fermi_level_eV": {"PBEsol": {"Rh": -2.06}}, "largest_Hirshfeld_moment_of_an_atom_muB": {"PBEsol": 0.0, "r²SCAN+rVV10": 0.25, "RPBE": 0.0}}, "free_atom": {"moment_muB": {"PBEsol": 3.0, "r²SCAN+rVV10": 3.0, "RPBE": 3.0}}, "notes_on_the_results": {"doubts": ["The clean slab is magnetic in r²SCAN+rVV10 (up to 0.25 μB on an atom), but not in PBEsol and RPBE. That magnetism may be an error of the functional, which its values then carry."]}, "run_times": ["r²SCAN+rVV10 relaxation of a bulk metal in the DFT code (1 atoms): 9 s on 8 vCPUs (AMD EPYC).", "r²SCAN+rVV10 relaxation of a clean slab (64 atoms): 1,235 s on 16 vCPUs (AMD EPYC).", "PBEsol relaxation of a bulk metal in the DFT code (1 atoms): 8 s on 8 vCPUs (AMD EPYC).", "PBEsol relaxation of a clean slab, 2 runs (64 atoms): 168 to 600 s each on 16 vCPUs (Intel Xeon).", "search for sites and paths on the learned potential PET-OMat-S v1.0.0 (65 atoms): 120 s on 8 vCPUs (AMD EPYC).", "PBEsol single points that steer the search in the DFT code, 2 runs (65 atoms): 13 s each on one H100.", "search for sites and paths on the learned potential PET-OMat-S v1.0.0, corrected to the DFT points so far, 2 runs (65 atoms): 126 to 169 s each on 8 vCPUs (AMD EPYC).", "PBEsol points that settle a minimum, and its search for lower states, in the DFT code, 2 runs (65 atoms): 29 to 34 s each on one H100.", "PBEsol points that settle a saddle, and its search for lower states, in the DFT code (65 atoms): 31 s on one H100.", "PBEsol single point of a clean slab, with the search for lower states, in the DFT code (64 atoms): 318 s on 16 vCPUs (AMD EPYC).", "PBEsol states of a free atom in the DFT code (1 atoms): 26 s on 8 vCPUs (AMD EPYC).", "PBEsol single points for the adatom's vibrations in the DFT code, 2 runs (65 atoms): 29 to 55 s each on one H100.", "r²SCAN+rVV10 single point of a clean slab, with the search for lower states, in the DFT code (64 atoms): 27 s on one H100.", "r²SCAN+rVV10 states of a free atom in the DFT code (1 atoms): 152 s on 8 vCPUs (AMD EPYC).", "r²SCAN+rVV10 points that settle a minimum, and its search for lower states, in the DFT code, 2 runs (65 atoms): 50 to 82 s each on one H100.", "r²SCAN+rVV10 points that settle a saddle, and its search for lower states, in the DFT code (65 atoms): 207 s on one H100.", "RPBE relaxation of a bulk metal in the DFT code (1 atoms): 8 s on 8 vCPUs (AMD EPYC).", "RPBE relaxation of a clean slab, 2 runs (64 atoms): 70 to 372 s each on 16 vCPUs (AMD EPYC, Intel Xeon).", "RPBE single point of a clean slab, with the search for lower states, in the DFT code (64 atoms): 419 s on 16 vCPUs (Intel Xeon).", "RPBE states of a free atom in the DFT code (1 atoms): 30 s on 8 vCPUs (AMD EPYC).", "RPBE points that settle a minimum, and its search for lower states, in the DFT code, 2 runs (65 atoms): 25 to 31 s each on one H100.", "RPBE points that settle a saddle, and its search for lower states, in the DFT code (65 atoms): 34 s on one H100."]}